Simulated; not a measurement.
{"formula": "Rb3TiSe3", "space_group": "C2/m", "property": "relaxed structure and formation energy", "method": {"name": "r²SCAN+rVV10", "program": "dft"}, "notes": ["A learned potential took the relaxation's first steps, and DFT finished it. No distortion of lower symmetry was looked for, except any that an order of spins or orbitals brings, so the crystal may be unstable against one.", "The hull is built from a list of measured and predicted phases of these elements, in the same method. Most of those were relaxed by a learned potential and then loosely by DFT, which in a few left the potential's cell as it was.", "In our tests the cohesive energies of 22 transition metals missed by 0.4 eV per atom on average, and a compound carries its elements' errors in proportion.", "A label such as Rb1 counts that element's sites, in the structure's order.", "The formation energy is relative to bcc Rb, ω-Ti (lower in r²SCAN+rVV10 than its usual form) and trigonal Se.", "Our list of phases has no other structure of this formula, so none was compared.", "r²SCAN+rVV10 can choose the wrong magnetic order, or give one to a crystal that really has none."], "caution": "Some of these results are doubtful; see the notes after them.", "structure": {"cell": {"a": 8.865, "b": 13.294, "c": 8.458, "beta": 106.01}, "sites": [["Rb", "4g", 0, 0.169, 0], ["Rb", "4h", 0, 0.2854, 0.5], ["Rb", "4i", 0.3894, 0, 0.1323], ["Ti", "4i", 0.1437, 0, 0.6387], ["Se", "4i", 0.1305, 0, 0.3423], ["Se", "8j", 0.221, 0.3518, 0.2244]], "relaxed_in": "r²SCAN+rVV10", "before_relaxation": {"source": "a calculated one from the Alexandria database", "space_group": "C2/m", "cell": {"a": 9.121, "b": 13.96, "c": 8.351, "beta": 105.36}, "sites": [["Rb", "4g", 0, 0.1738, 0], ["Rb", "4h", 0, 0.2696, 0.5], ["Rb", "4i", 0.3898, 0, 0.1402], ["Ti", "4i", 0.1487, 0, 0.6367], ["Se", "4i", 0.1147, 0, 0.3304], ["Se", "8j", 0.2161, 0.3575, 0.2291]]}}, "values": {"formation_energy_eV_per_atom": -1.412, "energy_above_hull_meV_per_atom": 9, "cohesive_energy_eV_per_atom": 3.63, "band_gap_eV": 0.74, "gap_is_direct": false, "least_direct_gap_eV": 0.77, "density_g_per_cm3": 3.75, "volume_Å3_per_atom": 34.22, "magnetic_order": "antiferromagnetic", "kind_of_order_is_decided_in_this_method": false, "net_moment_μB_per_formula_unit": 0.0, "dimensions_of_bonding": 3, "is_polar": false, "nearest_neighbours_Å": {"Ti–Se": 2.43, "Rb–Se": 3.27}, "neighbours": {"Rb1": "6 Se (2 at 3.36, 2 at 3.52 and 2 at 3.59 Å)", "Rb2": "8 Se (4 at 3.42 to 3.55 and 4 at 4.27 to 4.29 Å), 2 Ti at 4.07 Å and 2 Rb at 4.13 Å", "Rb3": "5 Se (1 at 3.27, 2 at 3.44 and 2 at 3.51 Å) and 1 Rb at 3.36 Å", "Ti": "4 Se (2 at 2.43 and 2 at 2.48 Å) and 1 Ti at 2.95 Å [TiSe₄ tetrahedron]", "Se1": "2 Ti at 2.48 Å (73° apart) and 7 Rb (3 at 3.27 to 3.59 and 4 at 4.27 to 4.29 Å)", "Se2": "1 Ti at 2.43 Å and 6 Rb at 3.36 to 3.55 Å"}, "lowest_mixture_of_other_formulas": [{"formula": "Rb4TiSe4", "space_group": "P2_1/c", "share_of_atoms": 0.895, "formation_energy_eV_per_atom": -1.473, "structure_is_by_analogy": true}, {"formula": "Ti45Se16", "space_group": "C2/m", "share_of_atoms": 0.059, "formation_energy_eV_per_atom": -0.765, "structure_is_from": "the Materials Project"}, {"formula": "Rb2Se", "space_group": "Pnma", "share_of_atoms": 0.046, "formation_energy_eV_per_atom": -1.264, "structure_is_by_analogy": true}], "energy_above_that_mixture_meV_per_atom": 9}, "notes_on_the_results": {"notes": ["Through its 4 Se, Ti shares an edge with 1 Ti. That count leaves out Rb.", "The Rb₂Se in the mixture lies 3 meV per atom below a measured form, which is in space group Fm-3m (COD 1535077).", "The magnetic order is undecided, since the lowest states are too close to rank with confidence.", "The band gap is indirect, from the zone-boundary point k = (0.5, 0.5, 0) to the zone-boundary point k = (0, 1, 0). The least direct gap lies at the zone-boundary point k = (0, 1, 0). Here k is in the reciprocal axes of the conventional cell.", "Where a spin is spread over several atoms, as here, the gap in r²SCAN+rVV10 was typically about half of HSE06's in our tests."], "on_the_method": {"known_error": "On compounds with a large volume per atom in our tests, it missed measured formation enthalpies by 0.06 eV per atom and volumes by 1.7% on average. Its competing phases and elements may have used any of our builds. Put on one zero, their energies agreed within 0.13 meV per atom in nine of ten, but about one magnetic run in fifty ended in another state."}}, "run_times": {"relaxation_and_ground_state": ["The learned potential PET-MAD, first guess at the structure, which DFT may not use (14 atoms): 21 s on 4 vCPUs (Intel Xeon).", "r²SCAN+rVV10 single point, 13 runs: from 8 s (14 atoms, 24 k-points, light settings) to 83 s (14 atoms, 84 k-points, spin-polarised) on 4 vCPUs, summing to 6.7 min.", "r²SCAN+rVV10 single point, 3 runs (28 atoms, 18 k-points, spin-polarised, light settings): 3 s each on one H100 GPU, summing to 9 s.", "r²SCAN+rVV10 single point, 3 runs (28 atoms, spin-polarised, light settings): from 11 s to 19 s (both of those: 12 k-points) on 16 vCPUs, summing to 42 s.", "r²SCAN+rVV10 relaxation (14 atoms, 48 k-points, spin-polarised, 8 steps): 1.8 min on 4 vCPUs (Intel Xeon Platinum 8488C).", "r²SCAN+rVV10 relaxation (14 atoms, 48 k-points, spin-polarised, 8 steps): 6 s on one H100 GPU.", "r²SCAN+rVV10 single point with band energies (14 atoms, 84 k-points, bands at 102 k-points, spin-polarised): 5 s on one H100 GPU.", "r²SCAN+rVV10 single point with band energies (14 atoms, 84 k-points, bands at 27 k-points, spin-polarised): 12 min on 4 vCPUs (AMD EPYC 7571).", "Together these used 94 vCPU-minutes and 20 s of an H100."]}}